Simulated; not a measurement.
{"formula": "Nb2Co3B2", "space_group": "C2/m", "property": "relaxed structure and formation energy", "method": {"name": "r²SCAN", "program": "dft", "known_error": "On magnetic metals in our tests, it missed measured formation enthalpies by 0.08 eV per atom and volumes by 2% on average. Its competing phases and elements may have used any of our builds. Put on one zero, their energies agreed within 0.13 meV per atom in nine of ten, but about one magnetic run in fifty ended in another state."}, "notes": ["A learned potential took the relaxation's first steps, and DFT finished it. No distortion of lower symmetry was looked for, except any that an order of spins or orbitals brings, so the crystal may be unstable against one.", "The hull is built from a list of measured and predicted phases of these elements, in the same method. Most of those were relaxed by a learned potential and then loosely by DFT, which in a few left the potential's cell as it was.", "In our tests the cohesive energies of 22 transition metals missed by 0.4 eV per atom on average, and a compound carries its elements' errors in proportion.", "The states at the Fermi level are averaged over about 0.1 eV.", "A label such as Co1 counts that element's sites, in the structure's order.", "The formation energy is relative to bcc Nb, ferromagnetic fcc Co (lower in r²SCAN than its usual form) and α-rhombohedral B.", "Our list of phases has no other structure of this formula, so none was compared.", "r²SCAN puts the magnetic metals Cr, Fe and Co too low in energy beside many of their compounds, so one that has been made can seem unstable, most of all where that element is among its competing phases. In our tests, the formation energies of CoSb, Co₂P, Zr₂Co, HfCo₂, FeGe, FeSi and Cr₃Si lay about 0.1 to 0.2 eV per atom above measured ones, but those of Pt's alloys with Cr or Fe (CrPt₃, FePt, FePt₃ and Fe₃Pt) lay about as far below.", "r²SCAN can give a metal moments that are too large, or that the real one lacks, and can choose the wrong order."], "structure": {"cell": {"a": 8.649, "b": 3.119, "c": 6.219, "beta": 114.63}, "sites": [["Nb", "4i", 0.3591, 0, 0.2127], ["Co", "2a", 0, 0, 0], ["Co", "4i", 0.1286, 0, 0.4346], ["B", "4i", 0.3518, 0, 0.7912]], "relaxed_in": "r²SCAN", "before_relaxation": {"source": "a calculated one from the Open Quantum Materials Database", "space_group": "C2/m", "cell": {"a": 8.616, "b": 3.173, "c": 6.144, "beta": 114.3}, "sites": [["Nb", "4i", 0.3573, 0, 0.2178], ["Co", "2a", 0, 0, 0], ["Co", "4i", 0.1262, 0, 0.4311], ["B", "4i", 0.3517, 0, 0.7792]]}}, "values": {"formation_energy_eV_per_atom": -0.418, "energy_above_hull_meV_per_atom": 68, "cohesive_energy_eV_per_atom": 6.05, "band_gap_eV": 0.0, "states_at_fermi_level_per_eV_per_atom": 0.57, "unenhanced_sommerfeld_coefficient_mJ_per_K2_per_mol_of_atoms": 1.35, "density_g_per_cm3": 8.37, "volume_Å3_per_atom": 10.89, "magnetic_order": "antiferromagnetic", "kind_of_order_is_decided_in_this_method": true, "net_moment_μB_per_formula_unit": 0.0, "dimensions_of_bonding": 3, "is_polar": false, "nearest_neighbours_Å": {"Co–B": 2.09, "Nb–B": 2.39}, "neighbours": {"Nb": "4 B (2 at 2.39, 1 at 2.51 and 1 at 2.60 Å), 8 Co at 2.65 to 2.86 Å and 5 Nb (2 at 2.97, 2 at 3.12 and 1 at 3.38 Å)", "Co1": "4 B at 2.09 Å, 2 Co at 2.46 Å and 6 Nb (4 at 2.65 and 2 at 2.82 Å)", "Co2": "3 B (2 at 2.15 and 1 at 2.25 Å), 4 Co (1 at 2.46, 2 at 2.47 and 1 at 2.67 Å) and 5 Nb (4 at 2.66 and 1 at 2.86 Å)", "B": "5 Co (2 at 2.09, 2 at 2.15 and 1 at 2.25 Å) and 4 Nb (2 at 2.39, 1 at 2.51 and 1 at 2.60 Å)"}, "lowest_mixture_of_other_formulas": [{"formula": "NbB", "space_group": "Cmcm", "share_of_atoms": 0.571, "formation_energy_eV_per_atom": -0.851, "structure_is_from": "the Materials Project"}, {"formula": "Co", "share_of_atoms": 0.429}], "energy_above_that_mixture_meV_per_atom": 68}, "notes_on_the_results": {"notes": ["The relaxed crystal is itself among the listed phases, one from OQMD."]}, "run_times": {"relaxation_and_ground_state": ["The learned potential PET-OMat, first guess at the structure, which DFT may not use (7 atoms): 8 s on 4 vCPUs (AMD EPYC).", "r²SCAN single point (7 atoms, 120 k-points, spin-polarised): 34 s on 4 vCPUs (AMD EPYC).", "r²SCAN relaxation, 6 runs: from 10 s (7 atoms, 480 k-points, 6 steps) to 2.1 min (14 atoms, 240 k-points, spin-polarised, 17 steps) on 16 vCPUs (AMD EPYC), summing to 5.4 min.", "r²SCAN single point, 7 runs (7 atoms, light settings): from 10 s (450 k-points) to 26 s (450 k-points, spin-polarised) on 4 vCPUs, summing to 2.0 min.", "r²SCAN single point, 14 runs (spin-polarised): from 9 s (14 atoms, 225 k-points, light settings) to 27 s (14 atoms, 768 k-points) on 16 vCPUs (AMD EPYC), summing to 3.8 min.", "r²SCAN single point with band energies (14 atoms, 768 k-points, bands at 447 k-points, spin-polarised): 62 s on 16 vCPUs (AMD EPYC).", "Together these used 2.9 vCPU-hours."]}}